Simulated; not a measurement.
{"formula": "Cs5Rb2Au5", "space_group": "C2/m", "property": "Bader charges", "method": {"name": "r²SCAN, with Bader's analysis of the density", "program": "our DFT code", "known_error": "In our tests on over 100 crystals, our DFT code's and VASP's mean charges of an element differed by 0.01 e in the median, and by about 0.3 e at most, in perchlorates, where our DFT code's match a calculation with all the electrons."}, "notes": ["Sites are numbered by element in the order of the structure's list, and are given only where an element's atoms differ by 0.05 e or more.", "A Bader charge is not an oxidation state: in a salt it's usually smaller, and in an alloy it also counts how the atoms share the space.", "Our own script averages the atoms' charges, and gives any maximum of the density on a bond between two like atoms of a non-metal or metalloid to those atoms.", "Electrons between the atoms, as in an electride, count as an atom's unless the density has a maximum there.", "The values leave out spin–orbit coupling."], "values": {"mean_charges_e": {"Cs": 0.7, "Rb": 0.7, "Au": -0.98}, "charges_of_unlike_sites_e": {"Au1": -1.01, "Au2": -1.0, "Au3": -0.95}, "mean_basin_volumes_Å3": {"Cs": 45.7, "Rb": 38.5, "Au": 56.8}}, "structure": {"cell": {"a": 16.785, "b": 4.932, "c": 14.835, "beta": 106.04}, "sites": [["Cs", "2a", 0, 0, 0], ["Cs", "4i", 0.1587, 0, 0.5489], ["Cs", "4i", 0.2411, 0, 0.849], ["Rb", "4i", 0.464, 0, 0.716], ["Au", "2d", 0, 0.5, 0.5], ["Au", "4i", 0.1892, 0, 0.308], ["Au", "4i", 0.3813, 0, 0.0778]], "relaxed_in": "r²SCAN", "starting_structure": "a calculated one from the Alexandria database"}, "ground_state": {"method": "r²SCAN", "program": "our DFT code", "energy_above_hull_meV_per_atom": 51, "magnetic_order": "none"}, "run_times": {"this_property": ["Our DFT code, r²SCAN single point with Bader charges (12 atoms, 160 k-points): 16 s on 16 vCPUs (AMD EPYC)."]}}